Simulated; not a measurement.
{"formula": "MgFeSi2O6", "space_group": "C2/c", "property": "altermagnetism and spin splitting", "method": {"name": "r²SCAN+U (U = 2.5 eV on Fe)", "program": "dft", "known_error": "Its classing of a given order agreed with a second analysis for all 137 antiferromagnets in our tests, so it is as sure as the calculated order and structure."}, "notes": ["The remaining notes are on the crystal's structure and ground state.", "In our tests on oxides, the gap in r²SCAN with a U missed measured ones by 0.5 eV on average, and was about as often too wide as too narrow.", "r²SCAN+U can choose the wrong magnetic order, or give one to a crystal that really has none."], "caution": "The crystal's structure or ground state is in some doubt; see the notes after the results.", "values": {"is_altermagnet": false, "largest_spin_moment_within_a_sphere_μB": 3.47}, "structure": {"cell": {"a": 10.073, "b": 8.881, "c": 5.358, "beta": 112.02}, "sites": [["Mg", "4e", 0, 0.2614, 0.25], ["Fe", "4e", 0, 0.9031, 0.25], ["Si", "8f", 0.2063, 0.4117, 0.6959], ["O", "8f", 0.1184, 0.2582, 0.6494], ["O", "8f", 0.121, 0.096, 0.1765], ["O", "8f", 0.1523, 0.5288, 0.8779]], "relaxed_in": "r²SCAN+U (U = 2.5 eV on Fe)", "starting_structure": "a calculated one from the Materials Project"}, "ground_state": {"method": "r²SCAN+U", "program": "dft", "energy_above_hull_meV_per_atom": 32, "magnetic_order": "antiferromagnetic"}, "notes_on_the_results": {"notes": ["In the calculated order, spins are parallel out to 5.36 Å, and opposed in all of the Fe–Fe pairs at 5.46 Å and in all at 6.71 Å. The real crystal's pattern can be another.", "It isn't an altermagnet, since a translation takes one spin's atoms to the other's, which makes the two spins' bands the same at every k-point. None of the orders that were searched is one.", "The remaining notes are on the crystal's structure and ground state.", "The crystal's relaxation moved far from the starting structure.", "The crystal lies 32 meV per atom above another structure of this formula, one from the Materials Project in space group Pbca."]}}